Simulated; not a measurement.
{"material": "amorphous SiO₂/largely crystalline HfO₂ with an oxide layer of 50% Al and 50% Ga", "family": "dipole layers between amorphous silica and largely crystalline hafnia", "design": {"dopant": "Ga", "codopant": "Al", "share": 50}, "added_cations_1e14_per_cm2": {"Al": 3.63, "Ga": 3.63}, "method": "Learned potentials made this structure. NEP89 quenched the two films, and PET-MAD relaxed them, and then, with every mass set to 25 u, melted the middle of the stack at 5000 K, held it at 3200 K for 4.5 ps, cooled it to 1400 K in 9 ps and then to 100 K, and relaxed it. r²SCAN at 500 eV (PAW, Γ point, dipole correction) then relaxed it for up to 12 steps, towards 0.12 eV/Å. Atoms tagged 0 stayed where the potentials put them, and those tagged 2 moved as one body. The undoped stacks' and crystalline oxides' values were calculated beforehand in the DFT code, with the same PAW files. A threshold shift is the vacuum step of a blank, which is the same stack with a layer of HfO₂, less this stack's.", "check_against_measurements": "This method missed its check: for six elements, differences between mean shifts were 0.32 V off, where 0.25 was allowed and predicting no change gives 0.44. That supports a large change's direction, and not its size. The other quantities are unchecked. Measured with Al alone, in other stacks: +40 mV for each 10¹⁴/cm² (Suarez-Segovia et al., IEEE Electron Device Letters), and +0.12 V for 0.56 nm of its oxide (Zheng et al., IEEE Transactions on Electron Devices, 2022). No measured shift was compared for Ga.", "limits": "There is no silicon channel, gate metal or fixed charge, and the layer was put at the interface by hand. The potentials have no explicit long-range electrostatics. PET-MAD's energies favour large dipoles more than r²SCAN's do, so it probably exaggerates differences between layers. The slab's free faces can set its gap. The melt's height is fixed by an assumed volume for each oxide, which the added thickness mostly repeats.", "note": "This is one small glass. Its step scatters from glass to glass by 0.6 to 1.2 V, depending on the layer, so only the mean of many is a prediction. A state's shares are as the DFT code divides it among the atoms, and another division would give other shares.", "zero_of_the_shifts": "The blank only adds HfO₂ to HfO₂, which should shift nothing, yet its vacuum step lies 0.26 ± 0.05 V from that of the stack with no layer, for an unknown cause. So the zero of these shifts is unsure by about that much, and those from the blank were mostly more negative than the measured ones.", "threshold_shift_of_all_cells_V": {"mean": 0.173, "standard_error": 0.076, "cells": 128, "mean_from_the_stack_with_no_layer": 0.437}, "r2SCAN": {"vacuum_step_hafnia_less_silica_eV": -1.568, "slab_gap_eV": 4.392, "highest_filled_state_shares": {"Si": 0.0, "O": 0.95, "Hf": 0.05, "Ga": 0.0, "Al": 0.0}, "lowest_empty_state_shares": {"Si": 0.0, "O": 0.4, "Hf": 0.58, "Ga": 0.01, "Al": 0.0}, "threshold_shift_V": -0.349, "largest_force_left_eV_per_angstrom": 0.119, "dopants": {"Al": {"effective_coordination_number": 4.12, "oxygen_bond_angstrom": 1.795, "share_of_its_oxygens_on_Si": 0.47, "share_of_its_oxygens_on_Hf": 0.53}, "Ga": {"effective_coordination_number": 4.04, "oxygen_bond_angstrom": 1.857, "share_of_its_oxygens_on_Si": 0.36, "share_of_its_oxygens_on_Hf": 0.5}}, "Si_O_Si_bridges": 40, "oxygens_on_one_Si": 16, "O_O_bonds": 0}, "structure_from_the_learned_potentials": {"cell_angstrom": [10.5, 10.5, 28.0], "elements": "Si Si O O Si O Si O O O O O Si O O O Si O O O O Si O O Si O O O O O Si O O O O O O Si O O Si O O O Si O O O O O O Si O Si O O O Si O Si Si O Si Si Si Si Si O Si O Si O O O O Hf O Hf O O Hf O O Hf Hf Hf O Hf Hf O Hf O O O O O O O O Hf Hf O O O Hf Hf O Hf O O O O O Hf O O Hf Hf O O O Hf O O O O O Hf O O O Hf Hf O O O O Hf Hf Hf O O O O O Ga O Al Al O O Ga O O Al O O Al O Ga O Ga O O", "tags": "11101100101010010100111100111001100011101110011100100000011110100000011022212222111112112111122221212221221222112112221111211121112221221121212111111111111111111111", "positions_angstrom": [[9.446, 10.149, 12.551], [3.57, 5.296, 15.465], [9.668, 8.179, 9.438], [8.092, 8.083, 7.496], [0.056, 2.181, 8.728], [9.371, 8.996, 13.767], [3.524, 4.917, 7.522], [3.116, 3.634, 6.578], [1.663, 9.23, 9.533], [4.098, 6.416, 5.03], [4.062, 3.142, 11.048], [0.769, 2.7, 5.601], [0.078, 9.537, 9.764], [2.774, 8.664, 6.0], [2.64, 6.227, 7.163], [7.65, 1.635, 9.513], [5.498, 5.743, 5.662], [10.427, 3.013, 10.105], [1.29, 6.825, 5.074], [4.812, 10.078, 5.594], [8.137, 0.05, 11.688], [4.475, 4.531, 10.32], [10.2, 3.999, 13.041], [3.513, 0.472, 10.51], [6.309, 0.128, 5.788], [5.06, 5.32, 7.169], [5.848, 7.885, 12.13], [4.335, 5.933, 11.143], [3.45, 4.624, 9.081], [6.863, 2.955, 7.232], [2.055, 2.389, 6.557], [5.13, 1.897, 8.982], [4.14, 8.43, 10.09], [10.346, 6.828, 7.415], [1.585, 2.335, 8.115], [8.13, 5.674, 8.51], [10.283, 0.525, 9.016], [7.462, 1.402, 11.126], [5.883, 1.305, 11.426], [6.619, 6.899, 5.606], [7.852, 2.04, 16.098], [10.478, 9.73, 11.392], [6.379, 6.956, 9.87], [3.594, 10.123, 8.029], [2.75, 7.057, 5.769], [8.312, 5.35, 11.027], [6.067, 4.397, 9.901], [8.242, 2.62, 11.936], [6.418, 1.572, 5.029], [9.166, 7.465, 5.174], [9.852, 0.998, 13.459], [3.431, 10.082, 6.423], [10.021, 4.987, 5.664], [7.791, 7.989, 5.889], [2.642, 0.963, 6.059], [6.151, 4.342, 5.055], [6.517, 0.387, 7.373], [5.111, 7.348, 10.813], [1.014, 2.449, 15.185], [3.22, 9.669, 9.539], [4.592, 1.695, 10.513], [9.66, 3.036, 7.584], [7.21, 5.557, 9.864], [9.029, 7.041, 8.336], [10.364, 6.546, 5.804], [6.956, 3.012, 5.598], [6.589, 1.735, 8.259], [8.534, 3.008, 5.202], [9.867, 3.431, 6.009], [0.134, 5.244, 15.931], [5.696, 8.615, 13.548], [7.341, 9.453, 5.336], [5.874, 7.393, 22.965], [8.266, 9.142, 20.958], [3.066, 0.392, 22.912], [3.038, 2.507, 15.162], [5.545, 2.143, 21.154], [9.683, 0.389, 21.443], [5.874, 0.393, 22.965], [3.017, 9.144, 20.955], [10.476, 6.939, 17.336], [4.262, 7.4, 19.358], [1.15, 2.533, 18.186], [3.013, 1.865, 18.844], [10.309, 3.973, 17.569], [7.018, 9.142, 22.542], [0.235, 10.414, 16.478], [7.776, 2.156, 18.965], [4.432, 7.393, 21.438], [6.355, 7.667, 14.784], [2.221, 9.278, 16.932], [2.761, 0.352, 15.646], [6.865, 7.759, 19.26], [5.545, 5.642, 21.153], [3.016, 2.144, 20.956], [0.624, 0.389, 22.968], [3.016, 5.646, 20.956], [3.834, 2.35, 17.108], [8.314, 3.894, 22.917], [7.493, 5.838, 18.941], [1.77, 5.64, 22.543], [5.874, 3.894, 22.967], [0.295, 9.141, 21.155], [6.962, 0.167, 18.913], [7.019, 5.642, 22.543], [1.769, 2.14, 22.543], [8.84, 5.535, 17.576], [7.019, 2.142, 22.543], [0.624, 3.891, 22.971], [3.065, 3.892, 22.911], [1.727, 7.679, 18.222], [0.92, 5.326, 18.502], [8.266, 2.144, 20.959], [7.788, 9.125, 15.351], [4.377, 0.406, 19.313], [3.066, 7.393, 22.914], [9.682, 7.39, 21.443], [4.433, 3.894, 21.439], [6.67, 3.933, 19.036], [9.308, 3.63, 19.344], [5.934, 5.932, 17.363], [2.779, 6.054, 18.875], [0.294, 5.64, 21.156], [3.463, 1.619, 13.488], [3.302, 5.204, 17.116], [9.514, 7.465, 19.256], [0.294, 2.141, 21.158], [5.163, 3.966, 17.511], [3.973, 3.879, 19.242], [4.145, 8.67, 17.091], [0.626, 7.39, 22.968], [1.771, 9.139, 22.542], [9.682, 3.89, 21.444], [1.368, 9.776, 13.747], [8.315, 7.393, 22.918], [8.315, 0.391, 22.916], [9.484, 0.39, 19.222], [8.324, 9.081, 18.693], [4.434, 0.394, 21.44], [5.31, 9.16, 18.73], [5.544, 9.143, 21.152], [6.597, 2.47, 17.027], [8.266, 5.645, 20.958], [4.629, 4.032, 15.398], [8.175, 2.951, 14.848], [3.159, 10.376, 13.816], [7.942, 0.479, 15.855], [0.651, 5.115, 14.209], [9.161, 2.637, 13.49], [9.069, 8.361, 16.869], [6.67, 9.863, 13.811], [9.478, 4.011, 11.248], [4.138, 8.933, 13.686], [2.379, 4.61, 14.578], [0.568, 8.197, 14.104], [1.945, 0.108, 18.448], [6.567, 8.804, 17.05], [5.378, 7.404, 16.313], [0.606, 6.645, 13.439], [0.267, 0.893, 18.014], [1.028, 7.992, 15.818], [0.68, 0.67, 14.887], [4.087, 6.749, 15.244], [9.049, 2.256, 17.252]]}, "structure_after_r2SCAN": {"cell_angstrom": [10.5, 10.5, 28.0], "elements": "Si Si O O Si O Si O O O O O Si O O O Si O O O O Si O O Si O O O O O Si O O O O O O Si O O Si O O O Si O O O O O O Si O Si O O O Si O Si Si O Si Si Si Si Si O Si O Si O O O O Hf O Hf O O Hf O O Hf Hf Hf O Hf Hf O Hf O O O O O O O O Hf Hf O O O Hf Hf O Hf O O O O O Hf O O Hf Hf O O O Hf O O O O O Hf O O O Hf Hf O O O O Hf Hf Hf O O O O O Ga O Al Al O O Ga O O Al O O Al O Ga O Ga O O", "tags": "11101100101010010100111100111001100011101110011100100000011110100000011022212222111112112111122221212221221222112112221111211121112221221121212111111111111111111111", "positions_angstrom": [[9.257, 10.057, 12.499], [3.232, 5.224, 15.388], [9.643, 8.169, 9.437], [8.092, 8.083, 7.496], [0.052, 2.174, 8.72], [9.098, 8.893, 13.685], [3.524, 4.917, 7.522], [3.116, 3.634, 6.578], [1.616, 9.229, 9.542], [4.098, 6.416, 5.03], [4.016, 3.124, 11.03], [0.769, 2.7, 5.601], [0.03, 9.542, 9.746], [2.774, 8.664, 6.0], [2.64, 6.227, 7.163], [7.628, 1.606, 9.504], [5.498, 5.743, 5.662], [10.391, 2.98, 10.109], [1.29, 6.825, 5.074], [4.812, 10.078, 5.594], [7.96, -0.064, 11.624], [4.438, 4.506, 10.298], [9.997, 3.913, 13.024], [3.439, 0.472, 10.472], [6.309, 0.128, 5.788], [5.06, 5.32, 7.169], [5.77, 7.855, 12.074], [4.286, 5.91, 11.105], [3.407, 4.6, 9.068], [6.863, 2.955, 7.232], [2.055, 2.389, 6.557], [5.11, 1.899, 8.953], [4.085, 8.411, 10.042], [10.346, 6.828, 7.415], [1.585, 2.335, 8.115], [8.13, 5.674, 8.51], [10.263, 0.521, 8.984], [7.359, 1.331, 11.091], [5.787, 1.263, 11.39], [6.619, 6.899, 5.606], [7.473, 1.963, 16.017], [10.352, 9.735, 11.365], [6.327, 6.936, 9.821], [3.594, 10.123, 8.029], [2.75, 7.057, 5.769], [8.228, 5.298, 11.019], [6.02, 4.38, 9.853], [8.128, 2.537, 11.896], [6.418, 1.572, 5.029], [9.166, 7.465, 5.174], [9.606, 0.895, 13.438], [3.431, 10.082, 6.423], [10.021, 4.987, 5.664], [7.791, 7.989, 5.889], [2.642, 0.963, 6.059], [6.151, 4.342, 5.055], [6.517, 0.387, 7.373], [5.05, 7.321, 10.75], [0.708, 2.346, 15.133], [3.173, 9.66, 9.519], [4.524, 1.682, 10.464], [9.66, 3.036, 7.584], [7.164, 5.541, 9.831], [9.029, 7.041, 8.336], [10.364, 6.546, 5.804], [6.956, 3.012, 5.598], [6.589, 1.735, 8.259], [8.534, 3.008, 5.202], [9.867, 3.431, 6.009], [-0.216, 5.16, 15.855], [5.439, 8.564, 13.465], [7.341, 9.453, 5.336], [5.335, 7.292, 22.898], [7.727, 9.041, 20.891], [2.527, 0.291, 22.846], [2.725, 2.435, 15.088], [5.006, 2.042, 21.087], [9.144, 0.288, 21.376], [5.334, 0.292, 22.898], [2.478, 9.043, 20.889], [10.053, 6.832, 17.244], [3.766, 7.304, 19.291], [0.689, 2.43, 18.145], [2.548, 1.78, 18.772], [9.874, 3.884, 17.494], [6.479, 9.041, 22.476], [-0.149, 10.316, 16.39], [7.312, 2.065, 18.884], [3.893, 7.292, 21.372], [6.028, 7.615, 14.729], [1.796, 9.174, 16.897], [2.435, 0.229, 15.601], [6.386, 7.659, 19.195], [5.006, 5.541, 21.086], [2.477, 2.043, 20.889], [0.085, 0.288, 22.902], [2.477, 5.545, 20.889], [3.422, 2.276, 17.061], [7.775, 3.793, 22.85], [7.086, 5.758, 18.851], [1.231, 5.539, 22.476], [5.334, 3.793, 22.9], [-0.244, 9.04, 21.088], [6.494, 0.087, 18.853], [6.48, 5.541, 22.477], [1.23, 2.039, 22.476], [8.412, 5.426, 17.447], [6.48, 2.041, 22.477], [0.085, 3.79, 22.904], [2.526, 3.791, 22.844], [1.28, 7.572, 18.147], [0.471, 5.226, 18.443], [7.727, 2.043, 20.892], [7.464, 9.057, 15.306], [3.884, 0.296, 19.244], [2.527, 7.292, 22.848], [9.143, 7.289, 21.377], [3.894, 3.793, 21.372], [6.209, 3.844, 18.973], [8.823, 3.561, 19.267], [5.535, 5.857, 17.298], [2.333, 5.925, 18.807], [-0.245, 5.54, 21.09], [3.198, 1.507, 13.462], [2.91, 5.131, 17.027], [8.974, 7.298, 19.191], [-0.246, 2.04, 21.091], [4.747, 3.893, 17.46], [3.483, 3.809, 19.175], [3.737, 8.574, 17.021], [0.087, 7.289, 22.901], [1.232, 9.038, 22.475], [9.143, 3.789, 21.377], [1.107, 9.658, 13.7], [7.776, 7.292, 22.851], [7.776, 0.29, 22.849], [9.019, 0.284, 19.147], [7.851, 8.985, 18.638], [3.894, 0.293, 21.373], [4.853, 9.06, 18.674], [5.005, 9.042, 21.086], [6.204, 2.423, 16.912], [7.727, 5.544, 20.891], [4.294, 3.961, 15.344], [7.893, 2.847, 14.774], [2.892, 10.258, 13.787], [7.551, 0.396, 15.833], [0.363, 5.053, 14.154], [8.973, 2.554, 13.481], [8.691, 8.302, 16.846], [6.368, 9.832, 13.778], [9.362, 3.93, 11.221], [3.869, 8.836, 13.492], [2.062, 4.519, 14.499], [0.274, 8.102, 14.02], [1.483, 0.016, 18.383], [6.186, 8.731, 16.993], [5.012, 7.342, 16.24], [0.358, 6.56, 13.349], [-0.198, 0.792, 17.93], [0.634, 7.891, 15.746], [0.422, 0.557, 14.84], [3.746, 6.675, 15.156], [8.646, 2.15, 17.2]]}, "run_times": ["melt and quench of 2 cells with the learned potential PET-MAD, 64 runs (164 atoms): 2,013 to 5,082 s each on 4 vCPUs (AMD EPYC, Intel Xeon).", "r²SCAN relaxation, 128 runs (164 atoms): 107 to 628 s each on 16 vCPUs (AMD EPYC, Intel Xeon).", "HSE06 single point, 4 runs (164 atoms): 346 to 918 s each on 16 vCPUs (AMD EPYC, Intel Xeon)."]}